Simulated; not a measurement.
{"formula": "Cu2CdSiTe4", "space_group": "I-42m", "property": "shifts of the vibrations at Γ with pressure", "method": {"name": "harmonic modes at Γ, from force constants by displacements in r²SCAN+rVV10, in cells with 2% less and more volume, with the shape and atoms relaxed", "program": "The DFT code, with our own scripts for the modes and their slopes", "known_error": "In our tests on 14 insulators without moments, half of 62 measured slopes, all under 10 cm⁻¹ per GPa, were met within 0.4, and nine in ten within 1.1."}, "notes": ["A Grüneisen parameter is −d ln ν/d ln V, and a slope is that times the frequency over the bulk modulus, both at zero pressure and 0 K.", "Under 50 cm⁻¹ neither a Grüneisen parameter nor a slope counts as a value, since a small error in the forces can change them much.", "In our tests, two codes' Grüneisen parameters differed by up to 0.15 for lines above 170 cm⁻¹, and mostly by up to 0.4 for those from 90 to 150, and none under 90 was compared. For a line near 90 cm⁻¹ that pressure softens fast, they were −5.9 and −4.4.", "Polar modes are taken at their transverse frequencies.", "The values leave out spin–orbit coupling.", "The remaining notes are on the crystal's structure and ground state.", "r²SCAN+rVV10 puts Cu's and Ag's filled d levels too high, so such a compound's gap is typically 0.6 to 1.1 eV too narrow, and can close.", "With spin–orbit coupling a gap in r²SCAN+rVV10 is usually too narrow, so it needn't be nearer the real one than the gap without."], "values": {"highest_mode_slope_cm-1_per_GPa": 7.8, "highest_mode_gruneisen_parameter": 1.25, "least_gruneisen_parameter_of_modes_from_50_cm-1": -0.2, "modes": [{"frequency_cm-1": 43, "symmetry": "E", "allowed_in": "Raman and infrared", "gruneisen_parameter": null, "slope_cm-1_per_GPa": null, "kinetic_energy_and_motion": "Te 49%, Cd 31%, Cu 20%"}, {"frequency_cm-1": 65, "symmetry": "B1", "allowed_in": "Raman", "gruneisen_parameter": -0.1, "slope_cm-1_per_GPa": -0.1, "kinetic_energy_and_motion": "Cu 61%, Te 39%"}, {"frequency_cm-1": 69, "symmetry": "B2", "allowed_in": "Raman and infrared", "gruneisen_parameter": 0.2, "slope_cm-1_per_GPa": 0.2, "kinetic_energy_and_motion": "Cd 52%, Te 40%"}, {"frequency_cm-1": 83, "symmetry": "E", "allowed_in": "Raman and infrared", "gruneisen_parameter": -0.2, "slope_cm-1_per_GPa": -0.3, "kinetic_energy_and_motion": "Te 65%, Cu 27%"}, {"frequency_cm-1": 134, "symmetry": "A1", "allowed_in": "Raman", "gruneisen_parameter": 1.3, "slope_cm-1_per_GPa": 3.0, "kinetic_energy_and_motion": "Te 100%"}, {"frequency_cm-1": 136, "symmetry": "A2", "allowed_in": "neither Raman nor infrared", "gruneisen_parameter": 1.8, "slope_cm-1_per_GPa": 4.2, "kinetic_energy_and_motion": "Te 100%"}, {"frequency_cm-1": 136, "symmetry": "E", "allowed_in": "Raman and infrared", "gruneisen_parameter": 2.0, "slope_cm-1_per_GPa": 4.7, "kinetic_energy_and_motion": "Cd 47%, Te 30%, Cu 23%"}, {"frequency_cm-1": 143, "symmetry": "B2", "allowed_in": "Raman and infrared", "gruneisen_parameter": 2.2, "slope_cm-1_per_GPa": 5.6, "kinetic_energy_and_motion": "Cu 79%, Te 19%; stretches Cu–Te"}, {"frequency_cm-1": 150, "symmetry": "A1", "allowed_in": "Raman", "gruneisen_parameter": 1.5, "slope_cm-1_per_GPa": 3.9, "kinetic_energy_and_motion": "Te 100%"}, {"frequency_cm-1": 161, "symmetry": "B2", "allowed_in": "Raman and infrared", "gruneisen_parameter": 1.6, "slope_cm-1_per_GPa": 4.5, "kinetic_energy_and_motion": "Te 66%, Cd 32%"}, {"frequency_cm-1": 163, "symmetry": "E", "allowed_in": "Raman and infrared", "gruneisen_parameter": 2.5, "slope_cm-1_per_GPa": 7.1, "kinetic_energy_and_motion": "Cu 56%, Te 38%; stretches Cu–Te"}, {"frequency_cm-1": 173, "symmetry": "B1", "allowed_in": "Raman", "gruneisen_parameter": 2.32, "slope_cm-1_per_GPa": 7.1, "kinetic_energy_and_motion": "Te 61%, Cu 39%; stretches Cu–Te"}, {"frequency_cm-1": 177, "symmetry": "E", "allowed_in": "Raman and infrared", "gruneisen_parameter": 2.57, "slope_cm-1_per_GPa": 8.0, "kinetic_energy_and_motion": "Cu 59%, Te 41%; stretches Cu–Te"}, {"frequency_cm-1": 323, "symmetry": "E", "allowed_in": "Raman and infrared", "gruneisen_parameter": 1.19, "slope_cm-1_per_GPa": 6.8, "kinetic_energy_and_motion": "Si 88%; stretches Si–Te"}, {"frequency_cm-1": 356, "symmetry": "B2", "allowed_in": "Raman and infrared", "gruneisen_parameter": 1.25, "slope_cm-1_per_GPa": 7.8, "kinetic_energy_and_motion": "Si 90%; stretches Si–Te"}], "bulk_modulus_GPa": 57, "percent_change_of_axes_for_1_percent_of_volume": {"a": 0.32, "c": 0.36}}, "structure": {"cell": {"a": 6.116, "c": 11.785}, "sites": [["Cu", "4d", 0, 0.5, 0.25], ["Cd", "2a", 0, 0, 0], ["Si", "2b", 0, 0, 0.5], ["Te", "8i", 0.2299, 0.2299, 0.3652]], "relaxed_in": "r²SCAN+rVV10", "starting_structure": "a calculated one from the Materials Project"}, "ground_state": {"method": "r²SCAN+rVV10", "program": "dft", "energy_above_hull_meV_per_atom": 8, "magnetic_order": "none"}, "notes_on_the_results": {"notes": ["A separate calculation of its harmonic spectrum, by frozen waves, found no imaginary mode at its own wavevectors."]}, "run_times": {"this_property": ["r²SCAN+rVV10 relaxation in a fixed cell, 5 runs (8 atoms, 200 k-points): from 7 s (1 step) to 11 s (3 steps) on 16 vCPUs (AMD EPYC), summing to 47 s.", "r²SCAN+rVV10 finite-difference Γ-point phonons with their ground state, 4 runs (8 atoms): from 72 s (200 k-points) to 5.5 min (800 k-points) on 16 vCPUs (AMD EPYC), summing to 15 min.", "Together these used 4.3 vCPU-hours."]}}